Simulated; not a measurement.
{"conductor": "Rh (fcc)", "boundary": "Σ9 (221)[1-10] symmetric tilt boundary", "disorientation_deg": 38.9, "guest": "Ta", "series": ["The resistance that guests add to the Σ9 (221)[1-10] symmetric tilt boundary of Rh (fcc)", "The resistance that Ta adds to conductors' grain boundaries"], "method": "Landauer transmission at zero bias between two semi-infinite perfect crystals, from plane-wave PAW DFT in our DFT code, in r²SCAN, PBEsol and LAK (the meta-GGA of Lebeda, Aschebrock and Kümmel), all on one structure. The junction's potential comes from a slab of 78 atoms, with about 15 Å or more of each crystal, k-points that span 38 Å or more, a Gaussian smearing of 0.1 eV and no search for lower electronic states. Each crystal's potential comes from a bulk run of its own. The plane waves fade out smoothly around 450 eV in r²SCAN, 360 eV in PBEsol and 570 eV in LAK. The conductance per area, G, is averaged over the electrons' energies at 300 K, with the atoms at rest, and is summed over 701 inequivalent k-points in r²SCAN, which the program refined. With G₁ and G₂ the perfect crystals' ballistic conductances, the specific resistance is 1/G − (1/G₁ + 1/G₂)/2, a formula that takes the arriving electrons' directions to be randomised. 1 fΩ m² is 10⁻¹⁵ Ω m². Those sizes and methods are of the cell with 4.62 guests per nm². The clean boundary has the same cutoffs, in its own repeat.", "structure_found_by": "The clean boundary is flat, ordered and at 0 K. 1,850 trials on interatomic potentials, ranked by the learned potential PET-MAD, proposed its forms. r²SCAN relaxed the best in a periodic bicrystal, whose boundaries are about 12 Å apart, and this is the lowest that ended soundly, or the simplest that ties with it. It was then set between two perfect crystals at r²SCAN's lattice, which were held at the offset of that bicrystal's grains, and r²SCAN relaxed the 19 Å between them again, in a slab with about 7 Å or more of each. At 1.15 guests per nm², a learned potential proposed the guest's sites, r²SCAN relaxed 6 of them, and the lowest sound one was taken. Each denser cell starts from that site in a smaller repeat, with no new search, so it needn't be the lowest form at its coverage, and whether it would form wasn't calculated. Every cell was relaxed as a bicrystal with guests at one of its two boundaries, whose grains could part and slide, and then between perfect crystals as the clean one was. The guests are an ordered array, and not a random one. The dilute guest had no moment over 0.1 μB, so no cell has spin.", "tests": "On 15 ordered grain boundaries in 11 conductors, 25 Å of each crystal in the slab changed the resistance by at most 0.5%. Relaxing a region about 10 Å thicker around each of those boundaries changed its resistance by at most 2%. As a second code, SIESTA with TBtrans repeated 200 of our smaller ordered boundaries in PBEsol, on the same structures and by the same formula. Of those, 95 had a guest, and 183 were drawn at random. It gave no result on 2 more. Our DFT code's whole resistance differed from SIESTA's by a median 1.3%, and by at most 20%. In seven null tests, in which the guest was the host's own atom in a shaken supercell, the resistance came within 1.5% of the clean boundary's, and our margin for a real change is twice that. Without the refined run, what the guests add in the main method moved by a median 0.2% of the clean boundary's resistance, and by at most 3%, in 51 cells of 19 cases. A null test at copper's coherent twin was then 3.6% off, so without that run the margin is 7% at a boundary that reflects under a tenth.", "lab_check": "We found no usable measurement of what a known amount of an impurity adds to a boundary's resistance. On elemental metals' clean boundaries this method missed its lab check, as in earlier studies, since real polycrystals resisted up to several times as much.", "the_dilute_site": {"about": "In r²SCAN, PBEsol and RPBE, on r²SCAN's structures, scaled to each method's lattice, at a fixed length and at 0 K. A negative energy favours the boundary over the guest's lowest site in the bulk. In 20 tests, twice the area moved such an energy by about 0.04 eV on average (3 to 6% of the mean size), and by 0.2 eV at most. The lab check above isn't of these energies.", "sort": "in place of Rh", "distance_from_the_boundary's_plane_A": 3.53, "segregation_energy_eV": {"r²SCAN": -0.21, "PBEsol": -0.22, "RPBE": -0.19}}, "by_coverage": [{"guests_per_nm2": 1.15, "guests'_spacing_along_their_rows_and_between_those_A": [9.7, 9.0], "doubts": ["Some of these results are doubtful; see the notes after them."], "results": {"r²SCAN": {"specific_resistance_fOhm_m2": 0.455, "conductance_per_fOhm_m2": 1.113, "perfect_crystal's_ballistic_conductance_per_fOhm_m2": 2.26, "percent_of_channels_reflected": 50.7, "program's_estimate_of_the_k_sum's_error_in_the_conductance_percent": 0.8}, "PBEsol": {"specific_resistance_fOhm_m2": 0.458, "conductance_per_fOhm_m2": 1.107, "perfect_crystal's_ballistic_conductance_per_fOhm_m2": 2.24, "percent_of_channels_reflected": 50.7, "program's_estimate_of_the_k_sum's_error_in_the_conductance_percent": 0.8}, "LAK": {"specific_resistance_fOhm_m2": 0.448, "conductance_per_fOhm_m2": 1.126, "perfect_crystal's_ballistic_conductance_per_fOhm_m2": 2.27, "percent_of_channels_reflected": 50.4, "program's_estimate_of_the_k_sum's_error_in_the_conductance_percent": 0.9}}, "clean_boundary's_specific_resistance_fOhm_m2": {"r²SCAN": 0.404, "PBEsol": 0.407, "LAK": 0.397}, "added_resistance_fOhm_m2": {"r²SCAN": 0.051, "PBEsol": 0.051, "LAK": 0.051}, "added_as_percent_of_the_clean": {"r²SCAN": 13, "PBEsol": 13, "LAK": 13}, "agreement": "All 3 methods with a value have it raise the resistance, by 13%.", "in_r²SCAN": {"guest's_neighbours_within_1.25_times_its_shortest_bonds_A": {"Rh": [2.64, 2.67, 2.67, 2.69, 2.69, 2.69, 2.69, 2.69, 2.69, 2.75, 2.75, 2.75]}, "widening_over_the_clean_boundary_A": 0.02, "grains'_slide_from_the_start_A": 0.03, "largest_change_in_a_distance_under_3.5_A_from_the_start_A": 0.03, "guest's_Bader_charge_e": 1.64}, "notes_on_the_results": {"doubts": ["In r²SCAN and PBEsol and LAK this cell or the clean one lacks the second, refined self-consistent run, so their difference is less sure."]}}, {"guests_per_nm2": 2.31, "guests'_spacing_along_their_rows_and_between_those_A": [5.4, 8.1], "doubts": ["Some of these results are doubtful; see the notes after them."], "results": {"r²SCAN": {"specific_resistance_fOhm_m2": 0.517, "conductance_per_fOhm_m2": 1.042, "perfect_crystal's_ballistic_conductance_per_fOhm_m2": 2.26, "percent_of_channels_reflected": 53.9, "program's_estimate_of_the_k_sum's_error_in_the_conductance_percent": 0.8}, "PBEsol": {"specific_resistance_fOhm_m2": 0.516, "conductance_per_fOhm_m2": 1.039, "perfect_crystal's_ballistic_conductance_per_fOhm_m2": 2.24, "percent_of_channels_reflected": 53.7, "program's_estimate_of_the_k_sum's_error_in_the_conductance_percent": 0.7}, "LAK": {"specific_resistance_fOhm_m2": 0.513, "conductance_per_fOhm_m2": 1.05, "perfect_crystal's_ballistic_conductance_per_fOhm_m2": 2.27, "percent_of_channels_reflected": 53.8, "program's_estimate_of_the_k_sum's_error_in_the_conductance_percent": 0.8}}, "clean_boundary's_specific_resistance_fOhm_m2": {"r²SCAN": 0.404, "PBEsol": 0.407, "LAK": 0.397}, "added_resistance_fOhm_m2": {"r²SCAN": 0.113, "PBEsol": 0.109, "LAK": 0.116}, "added_as_percent_of_the_clean": {"r²SCAN": 28, "PBEsol": 27, "LAK": 29}, "agreement": "All 3 methods with a value have it raise the resistance, by 27% to 29%.", "in_r²SCAN": {"guest's_neighbours_within_1.25_times_its_shortest_bonds_A": {"Rh": [2.65, 2.68, 2.68, 2.69, 2.69, 2.69, 2.69, 2.69, 2.69, 2.75, 2.75, 2.76]}, "widening_over_the_clean_boundary_A": 0.04, "grains'_slide_from_the_start_A": 0.06, "largest_change_in_a_distance_under_3.5_A_from_the_start_A": 0.07, "guest's_Bader_charge_e": 1.64}, "notes_on_the_results": {"doubts": ["In r²SCAN and PBEsol and LAK this cell or the clean one lacks the second, refined self-consistent run, so their difference is less sure."]}}, {"guests_per_nm2": 4.62, "guests'_spacing_along_their_rows_and_between_those_A": [2.7, 8.1], "doubts": ["Some of these results are doubtful; see the notes after them."], "results": {"r²SCAN": {"specific_resistance_fOhm_m2": 0.64, "conductance_per_fOhm_m2": 0.9234, "perfect_crystal's_ballistic_conductance_per_fOhm_m2": 2.26, "percent_of_channels_reflected": 59.1, "program's_estimate_of_the_k_sum's_error_in_the_conductance_percent": 0.8}, "PBEsol": {"specific_resistance_fOhm_m2": 0.638, "conductance_per_fOhm_m2": 0.9229, "perfect_crystal's_ballistic_conductance_per_fOhm_m2": 2.24, "percent_of_channels_reflected": 58.9, "program's_estimate_of_the_k_sum's_error_in_the_conductance_percent": 0.8}, "LAK": {"specific_resistance_fOhm_m2": 0.634, "conductance_per_fOhm_m2": 0.9318, "perfect_crystal's_ballistic_conductance_per_fOhm_m2": 2.28, "percent_of_channels_reflected": 59.1, "program's_estimate_of_the_k_sum's_error_in_the_conductance_percent": 0.8}}, "clean_boundary's_specific_resistance_fOhm_m2": {"r²SCAN": 0.404, "PBEsol": 0.407, "LAK": 0.397}, "added_resistance_fOhm_m2": {"r²SCAN": 0.236, "PBEsol": 0.231, "LAK": 0.238}, "added_as_percent_of_the_clean": {"r²SCAN": 58, "PBEsol": 57, "LAK": 60}, "agreement": "All 3 methods with a value have it raise the resistance, by 57% to 60%.", "in_r²SCAN": {"guest's_neighbours_within_1.25_times_its_shortest_bonds_A": {"Rh": [2.67, 2.68, 2.68, 2.69, 2.69, 2.72, 2.72, 2.74, 2.74, 2.77], "Ta": [2.69, 2.69]}, "widening_over_the_clean_boundary_A": 0.09, "grains'_slide_from_the_start_A": 0.11, "largest_change_in_a_distance_under_3.5_A_from_the_start_A": 0.07, "guest's_Bader_charge_e": 1.38}, "notes_on_the_results": {"doubts": ["In r²SCAN and PBEsol and LAK this cell or the clean one lacks the second, refined self-consistent run, so their difference is less sure."]}}], "the_boundary": {"about": "In r²SCAN, for the clean boundary in the periodic bicrystal. A bond joins atoms within 3.24 Å. An atom is disturbed if its neighbours lie, as a root mean square, over a tenth of the shortest bond from their places in either grain.", "lattice_constants_A": [3.801, 3.801, 3.801], "energy_J_m2": 1.179, "excess_volume_A3_per_A2": 0.27, "repeat's_area_A2": 21.7, "the_boundary's_plane_is": "a glide plane", "disturbed_atoms_per_nm2": 36.9, "net_bonds_missing_per_nm2": 27.7, "shortest_distances_A": {"bicrystal": {"Rh–Rh": 2.49}, "bulk": {"Rh–Rh": 2.69}}}, "structure_at_4.62_guests_per_nm2": {"guest's_place_among_the_atoms_between_counted_from_0": 9, "repeat_in_the_plane_A": [[2.6874, 0.0, 0.0], [0.0, 8.0623, 0.0]], "lower_crystal": {"fills_the_heights_below_A": 2.675, "vectors_A": [[-2.6874, 0.0, 0.0], [0.0, -8.0623, 0.0], [1.3437, 2.2395, 0.6334]], "atoms_A": [["Rh", 2.015, 6.031, 6.159]]}, "atoms_between_A": [["Rh", 0.671, 2.893, 2.989], ["Rh", 2.015, 5.137, 3.614], ["Rh", 0.671, 7.385, 4.27], ["Rh", 2.015, 1.577, 4.873], ["Rh", 0.672, 3.798, 5.537], ["Rh", 2.015, 6.048, 6.175], ["Rh", 0.672, 0.192, 6.831], ["Rh", 2.015, 2.418, 7.424], ["Rh", 0.672, 4.714, 8.082], ["Ta", 2.015, 6.913, 8.806], ["Rh", 0.672, 1.126, 9.329], ["Rh", 2.015, 3.397, 9.978], ["Rh", 0.672, 5.519, 10.709], ["Rh", 2.015, 7.925, 11.276], ["Rh", 0.672, 2.046, 11.821], ["Rh", 2.015, 6.104, 12.943], ["Rh", 0.671, 3.937, 13.476], ["Rh", 2.015, 1.621, 14.071], ["Rh", 0.671, 7.494, 14.747], ["Rh", 2.015, 5.23, 15.391], ["Rh", 0.671, 2.995, 16.008], ["Rh", 2.015, 0.77, 16.627], ["Rh", 0.671, 6.591, 17.274], ["Rh", 2.015, 4.338, 17.904], ["Rh", 0.671, 2.108, 18.535], ["Rh", 2.015, 7.936, 19.173], ["Rh", 0.671, 5.693, 19.79], ["Rh", 2.014, 3.454, 20.437], ["Rh", 0.671, 1.215, 21.063], ["Rh", 2.014, 7.034, 21.701]], "upper_crystal": {"fills_the_heights_above_A": 22.014, "vectors_A": [[2.6874, 0.0, 0.0], [0.0, 8.0623, 0.0], [-1.3437, -2.2395, 0.6334]], "atoms_A": [["Rh", 0.67, 2.114, 18.53]]}}, "run_times": ["r²SCAN relaxation between two leads, in our DFT code (52 atoms): 14 s on one H200.", "r²SCAN relaxation of a bicrystal and its third vector, in our DFT code, 4 runs (76 to 152 atoms): 35 to 242 s each on 32 vCPUs (AMD EPYC, AMD EPYC 9755, Intel Xeon).", "r²SCAN relaxation between two leads, in our DFT code (208 atoms): 585 s on 32 vCPUs (AMD EPYC 9755).", "r²SCAN transmission in our DFT code, 2 runs (78 to 312 atoms): 41 to 423 s each on one H100.", "PBEsol transmission in our DFT code (312 atoms): 469 s on one H100.", "LAK transmission in our DFT code (312 atoms): 413 s on one H100.", "PBEsol transmission in our DFT code, 3 runs (78 to 156 atoms): 831 to 1,735 s each on 32 vCPUs (AMD EPYC, AMD EPYC 9755, Intel Xeon).", "LAK transmission in our DFT code, 3 runs (78 to 156 atoms): 678 to 1,925 s each on 32 vCPUs (AMD EPYC, Intel Xeon).", "r²SCAN relaxation between two leads, in our DFT code, 2 runs (52 to 104 atoms): 16 to 20 s each on one H100.", "r²SCAN transmission in our DFT code, 2 runs (78 to 156 atoms): 1,295 to 2,476 s each on 32 vCPUs (AMD EPYC 9755, Intel Xeon).", "r²SCAN relaxation of a bicrystal and its third vector, in our DFT code, 2 runs (38 atoms): 23 to 56 s each on 16 vCPUs (AMD EPYC)."]}